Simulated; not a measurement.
{"formula": "Nb2GeSiSb2", "space_group": "P-4m2", "property": "orbital make-up of the electronic states", "method": {"name": "r²SCAN, with Löwdin's projections of the states", "program": "our DFT code", "known_error": "In our tests on 61 crystals, our DFT code and VASP agreed within 0.05 eV on a centre and 1 point on a share nine times in ten, but another choice of orbitals often changes a share by 10 to 60% of itself, and typically moves a centre by 0.1 eV, or by 0.3 for an early metal's d and 0.7 for a metal's p."}, "notes": ["Our DFT code projects the states on free atoms' orbitals, made orthogonal by Löwdin's method, and our own script averages over energy, so counts and shares are approximate.", "A shell's centre is the mean energy of the middle 80% of its filled states, over all its element's atoms, and its marks are the means around their 10% and 90% points. Its count includes its share of the bonds, so a formally empty shell has one too.", "Energies are from the Fermi level, and states are counted down to −17 eV. A shell may have gaps between its marks, so its centre is a mean and needn't be a level. Weight in a distant band can pull a mark far out, and the centre too.", "Densities of states are of both spins, and are converged to about 5%, except beside narrow peaks and in dips. Those at the Fermi level are averaged over about 0.1 eV, so beside a steep edge they take in its tail.", "The rest of the states lies in shells that aren't named, such as most elements' outer s, or in no orbital, as between the atoms. Most metals' empty p shells aren't projected on, so their neighbours' counts and shares take in part of that weight.", "These states are calculated without spin–orbit coupling, which would split Sb 5p."], "structure": {"cell": {"a": 3.692, "c": 8.228}, "sites": [["Nb", "2g", 0, 0.5, 0.2422], ["Ge", "1a", 0, 0, 0], ["Si", "1b", 0.5, 0.5, 0], ["Sb", "2g", 0, 0.5, 0.6149]], "relaxed_in": "r²SCAN", "starting_structure": "a calculated one from the Open Quantum Materials Database"}, "values": {"filled_shells": {"Nb 4d": {"electrons_per_atom": 4.6, "centre_eV": -2.77, "lower_mark_eV": -7.3, "upper_mark_eV": -0.8}, "Ge 4s": {"electrons_per_atom": 1.3, "centre_eV": -9.54, "lower_mark_eV": -12.1, "upper_mark_eV": -4.9}, "Ge 4p": {"electrons_per_atom": 2.7, "centre_eV": -4.23, "lower_mark_eV": null, "upper_mark_eV": -1.9}, "Si 3p": {"electrons_per_atom": 2.7, "centre_eV": -4.13, "lower_mark_eV": null, "upper_mark_eV": -1.9}, "Sb 5s": {"electrons_per_atom": 1.5, "centre_eV": -10.05, "lower_mark_eV": -12.2, "upper_mark_eV": -6.0}, "Sb 5p": {"electrons_per_atom": 3.2, "centre_eV": -3.76, "lower_mark_eV": -7.2, "upper_mark_eV": -1.8}}, "states_at_the_fermi_level_per_eV_per_atom": 0.17, "mean_states_per_eV_per_atom_in_ranges_from_the_fermi_level": {"−1.5 to 0 eV": 0.3, "−0.3 to 0 eV": 0.2, "0 to 0.3 eV": 0.21, "0 to 1.5 eV": 0.43}, "shares_at_the_fermi_level_percent": {"Nb 4d": 73, "Sb 5p": 14, "Si 3p": 4, "Ge 4p": 4, "Sb 5s": 1, "Ge 4s": 1, "the rest": 4}, "states_at_the_fermi_level_per_eV_per_atom_of_its_element": {"Nb 4d": 0.38, "Ge 4s": 0.005, "Ge 4p": 0.039, "Si 3p": 0.042, "Sb 5s": 0.007, "Sb 5p": 0.071}}, "ground_state": {"method": "r²SCAN", "program": "our DFT code", "energy_above_hull_meV_per_atom": 6, "magnetic_order": "none"}, "notes_on_the_results": {"notes": ["Part of Ge 4p lies far down, among the s bands, which pull its lower mark down to −9.2 eV, so that isn't given as a value.", "Part of Si 3p lies far down, among the s bands, which pull its lower mark down to −9.6 eV, so that isn't given as a value.", "Within 1.5 eV of the Fermi level the density of states, per eV and atom and averaged over about 0.1 eV, is highest (0.87) at the upper end of that range. Within 1.5 eV of the Fermi level it is lowest (0.17) at +0.05 eV."]}, "run_times": {"this_property": ["Our DFT code, r²SCAN single point with density of states (6 atoms, 500 k-points, 2,592-point k-mesh for the density of states): 48 s on 4 vCPUs (AMD EPYC)."]}}